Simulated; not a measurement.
{"formula": "As2S3", "space_group": "P-1", "property": "band gap under pressure", "method": {"name": "r²SCAN+rVV10, from cells of slightly less and more volume with the shape and atoms relaxed, at 0 K", "program": "dft", "known_error": "In our tests of r²SCAN on nine mostly stiff crystals without moments, the gap's dE/d ln V was on average 1.0 eV from the measured one and its dE/dP 7 meV per GPa, though a soft crystal's error per GPa can be many times that."}, "notes": ["The remaining notes are on the crystal's structure and ground state.", "A real form can lie above another if it is made at high pressure or temperature. DFT can also misrank two forms, as r²SCAN puts rutile above anatase, and hcp Co above bcc.", "The gap in r²SCAN+rVV10 is typically 20 to 30% too narrow, by our tests."], "structure": {"cell": {"a": 5.759, "b": 8.808, "c": 10.269, "alpha": 77.9, "beta": 76.13, "gamma": 89.86}, "sites": [["As", "2i", 0.0647, 0.137, 0.3317], ["As", "2i", 0.1882, 0.8271, 0.1626], ["As", "2i", 0.3763, 0.6763, 0.834], ["As", "2i", 0.3914, 0.3616, 0.6722], ["S", "2i", 0.0546, 0.2759, 0.6262], ["S", "2i", 0.0987, 0.0803, 0.1213], ["S", "2i", 0.2473, 0.4235, 0.8809], ["S", "2i", 0.2427, 0.3802, 0.2521], ["S", "2i", 0.3112, 0.776, 0.6228], ["S", "2i", 0.4986, 0.1182, 0.7555]], "relaxed_in": "r²SCAN+rVV10", "starting_structure": "a measured one from the Crystallography Open Database"}, "values": {"gap_slope_with_pressure_meV_per_GPa": null, "gap_slope_with_log_volume_eV": null, "least_direct_gap_slope_with_log_volume_eV": null, "hydrostatic_bulk_modulus_GPa": null}, "ground_state": {"method": "r²SCAN+rVV10", "program": "dft", "energy_above_hull_meV_per_atom": 6, "band_gap_eV": 2.03, "magnetic_order": "none"}, "notes_on_the_results": {"notes": ["Under pressure the cell has a strain that costs next to nothing, so no slope is given.", "The remaining notes are on the crystal's structure and ground state.", "The crystal lies 6 meV per atom above another structure of this formula, a measured one (COD 9008211) in space group P2_1/c."]}, "run_times": {"this_property": ["r²SCAN+rVV10 relaxation in a fixed cell, 7 runs (20 atoms, 84 k-points): from 31 s (1 step) to 3.9 min (7 steps) on 16 vCPUs (AMD EPYC), summing to 15 min."]}}